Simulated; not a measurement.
{"formula": "Sr3MgPtO6", "space_group": "R-3c", "property": "point defect", "of": {"defect": "Pt vacancy"}, "method": {"name": "r²SCAN supercell at one k-point, searched from several starting structures in PBEsol, corrected for its size, and set against HSE06's band edges", "program": "VASP 6.6.1, with our DFT code for the band edges and the permittivity, and pydefect 0.10.1 for the correction", "known_error": "This sort of defect wasn't checked systematically, but donors' levels deeper than 0.1 eV were 0.4 eV from measured ones on average, and anion vacancies' 0.6 eV, and localised holes were up to 0.8 eV too deep; formation energies were 0.5 eV off for Schottky and Frenkel pairs, nearly all in halides, and a like calculation of neutral oxygen vacancies was 0.8 eV off."}, "notes": ["Charges from +2 to −4 were calculated, in a supercell of 66 atoms whose images lie 9.6 Å apart. There, at one mean-value k-point, away from Γ, VASP relaxed 36 defect structures with PBEsol, and then, with r²SCAN, the best at each charge that the defect held. A relaxation stops, often at its first step in the second functional, once it is predicted to gain under 4 meV more in the first or 8 meV in the second, and that gain is counted. One that runs out of steps may have up to 50 meV left. The size correction (after Kumagai and Oba) uses a static permittivity of 11.6 to 11.9 by axis.", "At a charge of −2 or above, the vacancy's holes can bond the anions around it in many ways. So further starting structures brought those anions together, or moved one towards the empty site. The most promising new structures, if any, were also relaxed in r²SCAN, and count where it finds them clearly lower. A still lower one isn't ruled out.", "The remaining notes are on the crystal's structure and ground state.", "In our tests on compounds of Rh, Ir, Pd, Pt or Au with oxygen or a halogen, the gap in r²SCAN was typically 30 to 50% narrower than HSE06's, which may itself be too wide."], "caution": "Some of these results are doubtful; see the notes after them.", "values": {"host_band_gap_eV": 4.49, "stable_charges": null, "transition_levels": [{"charges": "+2/+1", "above_valence_band_eV": null, "below_conduction_band_eV": null}, {"charges": "+1/0", "above_valence_band_eV": null, "below_conduction_band_eV": null}, {"charges": "0/-2", "above_valence_band_eV": 1.2, "below_conduction_band_eV": 3.29}, {"charges": "-2/-3", "above_valence_band_eV": null, "below_conduction_band_eV": null}, {"charges": "-3/-4", "above_valence_band_eV": 1.85, "below_conduction_band_eV": 2.64, "kind": "hole localised at the defect"}], "formation_energy_with_fermi_level_at_valence_band_top_eV": {"+2": 5.19, "+1": null, "0": 5.68, "-1": 7.18, "-2": 8.07, "-3": 9.34, "-4": 11.19}, "formation_energy_with_fermi_level_in_mid_gap_eV": 2.21, "growth_for_these_energies": {"favours_the_defect": "most", "chemical_potentials_from_elements_at_0_K_eV": {"Pt": -1.44}, "in_equilibrium_with": ["O₂ gas at 1000 K and 1 bar", "solid MgO from the Materials Project", "solid SrO from the Materials Project"]}, "opposite_growth": {"chemical_potentials_from_elements_at_0_K_eV": {"Pt": 0.0}, "in_equilibrium_with": ["elemental Pt"], "adds_to_formation_energy_eV": 1.44}, "unpaired_electrons": {"+2": 0, "0": 0, "-2": 0, "-3": 1, "-4": 0}, "capture_of_a_carrier": {"charge_before": -3, "captures": "electron", "zero_phonon_line_eV": 2.64, "relaxation_energy_eV": 0.93, "mean_phonon_energy_meV": 44, "huang_rhys_factor": 21.1, "classical_barrier_to_nonradiative_capture_eV": 0.78, "emission_peak_if_radiative_eV": 1.71, "emission_width_at_300_K_eV": 0.57}}, "structure": {"cell": {"a": 9.637, "c": 11.114}, "sites": [["Sr", "18e", 0.3655, 0, 0.25], ["Mg", "6a", 0, 0, 0.25], ["Pt", "6b", 0, 0, 0], ["O", "36f", 0.0211, 0.1724, 0.3841]], "relaxed_in": "r²SCAN", "starting_structure": "a measured one from the Crystallography Open Database"}, "ground_state": {"method": "r²SCAN", "program": "our DFT code", "energy_above_hull_meV_per_atom": 0, "magnetic_order": "none"}, "notes_on_the_results": {"notes": ["Aligned by the mean electrostatic potential, HSE06's valence-band top lies 0.89 eV below r²SCAN's, and its conduction-band bottom 0.49 eV above r²SCAN's, whose gap is 3.11 eV with the supercell's settings. These values leave out spin–orbit coupling, which narrows the ground state's gap by 0.07 eV. Unless it is said below, a deep level stays put while those edges move, so its depth changes by that edge's shift.", "The level (+1/0) isn't settled: at a charge of +1, its electron might trap itself in so polar a crystal, and no distortion that would trap it was calculated. Whatever that state's energy, the charges +2 and 0 cross 0.25 eV above the valence-band top and 4.24 eV below the conduction-band bottom. The charge of 0 may not be stable at all, since the state at a charge of +1 may lie lower. The level (0/−2) takes more than one electron at once (negative U), and there the charge −1 lies 0.30 eV higher. The level (−2/−3) isn't settled, since if the localised hole comes out too deep, it comes out too near the valence band. The crossing (−2/−4) doesn't depend on that, and lies 1.56 eV above the valence-band top. At the level (−3/−4) the hole is localised on a single O (one with 1 Mg and 4 Sr neighbours). Its energy is taken from the orbital that it empties, in the distorted cell with that orbital filled, since r²SCAN would spread it out, and moves with the valence-band top from r²SCAN to HSE06.", "At a charge of −4, its 6 nearest O (at first 2.03 Å away) move about 0.2 Å outwards. At a charge of −2, its 6 nearest O (at first 2.03 Å away) move by up to 0.3 Å outwards and 0.1 Å inwards, and two O have formed a bond of 1.56 Å. At a charge of 0, one O atom nearby moves 1.8 Å, into the empty site, and then has 2 O at 1.50 Å. At a charge of +2, one O atom nearby moves 1.5 Å towards the site, and then has 2 O at 1.50 Å, and 5 atoms have between them formed 3 O–O bonds of 1.50 to 1.55 Å. At a charge of −3 the defect has the localised hole. 73% of its orbital is on one O. The O's bond to Mg, of 1.97 Å, lengthens by 0.08 Å, and its 4 bonds to Sr, of 2.33 to 2.63 Å, lengthen by between 0.05 and 0.20 Å.", "At a charge of −3 the defect can capture an electron from the conduction-band bottom, which frees 2.64 eV. The atoms then move, by 2.4 amu^½ Å in mass-weighted distance, and give 0.93 eV to phonons, so the emission peaks at 1.71 eV. Of that relaxation, 0.34 eV is the correction for the cell's size, mostly for the ions' polarisation beyond it. The motion and its forces are only those within the cell. By the forces that set off that motion, the phonons' mean energy is 44 meV, and so the Huang–Rhys factor is 21. That makes the band 0.48 eV wide at half its height in the cold, and 0.57 eV at 300 K. The two states' parabolas cross 0.78 eV up, which is the classical barrier to capture without light. Any error in HSE06's gap passes into these energies. Stiff modes rule the phonons' mean energy, so the Huang–Rhys factor is a lower bound. The electron is taken from its band's edge, though by this method it first traps itself in this crystal, by 1.21 eV, which would lower the zero-phonon line by as much. In our tests in GaN, this method's emission peaks were 0.15 to 0.9 eV too low.", "These further numbers aren't settled. A state at a charge of +1 isn't counted, since this method can't put a further, loosely held hole on the same footing as the trapped first one. If it is counted, then by r²SCAN's own states, at +2, +1, 0, −1, −2 and −4, without the trapped one, (+2/+1) lies 0.14 eV above the valence-band top, and (+1/0) lies 0.35 eV above the valence-band top.", "There is only a bound on the energy at a charge of +1, so the levels on either side aren't settled. With the Fermi level at the conduction-band bottom, Mg on Pt's site and a distant vacancy of Mg together cost 2.1 eV less, so there this vacancy may turn into such a pair. By this method a hole also traps itself in the perfect crystal, by 0.37 eV, so no more than the rest of its depth binds it to the defect.", "These numbers aren't settled, and are only for information. The charges that came out stable are +2, 0, −2, −3 and −4. With the Fermi level at the valence-band top, the formation energy came out at 9.43 eV or less at a charge of +1. A bound isn't a run's energy, but that of the next charge with a weakly bound carrier added. Counted from the valence-band top, the runs put the level (+2/0) at 0.25 eV and the level (−2/−3) at 1.27 eV.", "O₂ is taken as no richer than at 1000 K and 1 bar, and all else is at 0 K. With the Fermi level less than 1.69 eV below the conduction-band bottom its energy is below zero, so it would form until it had pushed the Fermi level back.", "The size correction reaches 3.8 eV, so the energy at a charge of −4 is less sure. The charge −3 is stable by only 0.29 eV, which is within this method's error, so it may not be stable at all. Only the nearest neighbours are listed, so longer bonds may be left out. In such a compound of Pt, HSE06's gap may be too wide as well as too narrow, and the levels' depths err with it. The edges' error also passes into the formation energies of charged states, and of those with a shallow or localised carrier."]}, "run_times": {"this_property": ["Our DFT code, r²SCAN single point (22 atoms, 32 k-points): 12 s on 4 vCPUs (AMD EPYC).", "Our DFT code, HSE06 single point with band energies (22 atoms, 3×3×3 k-mesh, bands at 3 k-points): 65 s on 16 vCPUs (AMD EPYC).", "Our DFT code, r²SCAN single point with band energies (22 atoms, 80 k-points, bands at 4 k-points): 21 s on 4 vCPUs (AMD EPYC).", "Our DFT code, r²SCAN DFPT Γ-point phonons, permittivity and Born charges with their ground state (22 atoms, 32 k-points, further k-points of its own for the field's response): 38 s on 16 vCPUs (AMD EPYC).", "pydefect, finite-size charge corrections, 37 runs: 2 to 5 s each on 4 vCPUs (AMD EPYC), summing to 88 s.", "Its runs, timed or not, include those on the perfect crystal, and any on an element, but not those behind its hull of competing phases."]}}